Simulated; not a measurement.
{"material": "amorphous Ga₀.₈Al₀.₂O₁.₅ on 4H-SiC", "family": "amorphous insulators on GaN and silicon carbide", "design": {"channel": "4H-SiC", "host": "Ga", "guest": "Al", "share": 0.2, "nitrogen": 0}, "what": "band alignment of amorphous Ga₀.₈Al₀.₂O₁.₅ on 4H-SiC(0001)", "method": "The line-up is the mean of 10 stacks in r²SCAN, and the insulator's edges are the median of 6 vibrating cells in dielectric-dependent PBE0. All were quenched with the learned potential PET-MAD. The channel's edges are HSE06's, with spin–orbit coupling. The code is our DFT code, but for the channel's lattice and spin–orbit shift and the permittivity, which are VASP's. The interfaces are abrupt, with no interlayer. A stack has a gap if r²SCAN gives it over 0.3 eV at its one k-point. The others are averaged in, and the barriers are unsound if they are the majority. The optical permittivity is from r²SCAN in VASP.", "check_against_measurements": {"summary": "Barriers for holes were compared with 18 photoemission values from three groups, mostly of simple oxides on GaN. A change of insulator within one group's values was 0.63 eV off, against 1.03 eV for predicting no change, but among the metal oxides alone it was hardly better than predicting no change. Barriers for electrons failed the same check (1.6 eV off, no better than no change), and oxynitrides, the interface's own dipole and the other properties are unchecked.", "properties": {"barrier for holes": {"bar": "missed, with an error in a change of 0.63 eV, where 0.5 was allowed and predicting no change gives 1.03", "least_change_taken_as_resolved": "0.65 eV"}}, "failed": {"barrier for electrons": "an error in a change of 1.63 eV, against a bar of 0.50 and 1.60 for predicting no change"}}, "known_limit": "Against 12 measured cases on GaN and SiC, ten of this method's conduction edges were within about 0.8 eV, as often high as low. MgO's was about 3 eV too low, and that of an oxide of Al and Ti 1.5 eV too high. So a change in the barrier for electrons between insulators was no better than predicting none.", "caveats": ["By our own rule, a cell is partly crystallised if its cations' strongest Bragg peak is over half a perfect crystal's. Glassy ones have 0.15 to 0.4 of it, and some lie between.", "The hybrid's gaps of these glasses can miss those of real films by about 2 eV either way. Silica's is 9.9 eV against a measured 8.9 (Afanas'ev and Stesmans, 2000), and MgO's barriers on GaN are 2.3 eV for holes and 0.1 for electrons, against a measured 1.2 and 2.8 (Supardan and colleagues, 2019)."], "percent_of_stacks_with_a_gap": 100.0, "channel_gap_ev": 3.137, "values": {"electron_barrier_ev": -0.84, "hole_barrier_ev": 2.715, "insulator_gap_ev": 5.012, "density_g_cm3": 4.537, "optical_permittivity": 3.22}, "standard_errors_of_sampling": {"electron_barrier_ev": 0.139, "hole_barrier_ev": 0.134, "insulator_gap_ev": 0.098, "density_g_cm3": 0.034, "optical_permittivity": 0.023}, "partly_crystallised_but_counted_with_the_rest": {"stacks": "0 of 10", "cells_of_the_glass": "0 of 6"}, "definitions": "The barrier for holes is the channel's valence edge less the insulator's, and that for electrons is the insulator's conduction edge less the channel's. By our own rule, the glass's valence edge passes over one filled level for every 20 anions, which in oxides usually puts it 0.2 to 0.7 eV under the highest, and with nitrogen can put it further. Its conduction edge passes over up to as many empty levels that are spread over fewer than ten atoms.", "run_times": ["r²SCAN and HSE06 on the channel's crystal in our DFT code (8 atoms): 8 s on 16 vCPUs (Intel Xeon).", "melt, quench and vibrations of the glass with PET-MAD, 6 runs (125 atoms): 2,249 to 2,821 s each on 4 vCPUs (AMD EPYC).", "r²SCAN relaxation of the glass in our DFT code, 6 runs (125 atoms): 115 to 425 s each on 16 vCPUs (AMD EPYC, Intel Xeon).", "levels of the glass in our DFT code, once with HSE06 and twice with dielectric-dependent PBE0, 6 runs (125 atoms): 427 to 849 s each on 16 vCPUs (AMD EPYC, Intel Xeon).", "melt and quench of the insulator on the channel with PET-MAD, 10 runs (295 atoms): 1,095 to 3,168 s each on 16 vCPUs (AMD EPYC, Intel Xeon).", "r²SCAN relaxation of the stack in our DFT code, 10 runs (391 atoms): 249 to 512 s each on 16 vCPUs (Intel Xeon)."]}